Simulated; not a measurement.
{"series": "Ions by the loss of Br from HfClₙBr, in the gas", "what_changes": "the number of Cl ligands, n", "about": "These values are gathered from the members' own records, and the series may have further members that aren't given here. A pair of members is compared in the methods that have both. The methods disagree on it if two put it in opposite orders, each by more than any stated margin, and it's otherwise too close to tell if one is within that margin. Signs are counted likewise. A percentage is null where the mean size is within the margin. Agreement between methods doesn't show that they're right.", "quantities": [{"quantity": "the threshold at 0 K of dissociative attachment, with the electron on what is lost, in eV", "methods_and_checks": ["A threshold is the least energy that an electron has to bring for the parts at rest, with no barrier or resonance calculated, and a negative one means that the step gives out energy. Single points in PySCF, in a triple-zeta basis with diffuse functions (quadruple zeta for CCSD(T)), on ωB97X-D3(BJ) structures, with a shared spin–orbit shift and, unless the value is vertical, zero-point energy. A member may never have been made. Each ion has the lowest form that any start reached. Other isomers weren't searched for, and may lie lower. Thresholds of attachment aren't checked against measurements."], "members": [{"member": "e⁻ + HfBr → Hf + Br⁻", "note": "In the reference determinant of B2GP-PLYP-D3(BJ), HfBr is a mixture of spins (⟨S²⟩ is 0.94, against 0.75 for a pure doublet), which makes B2GP-PLYP-D3(BJ) less sure. One determinant may give only part of the spin–orbit lowering of the free Hf, so thresholds that produce it may be too high.", "ωB97M-V": 1.03, "PBE0-D3(BJ)": 1.08, "r²SCAN-D4": 1.09, "B2GP-PLYP-D3(BJ)": 1.17, "CCSD(T)": 1.12}, {"member": "e⁻ + HfClBr → HfCl + Br⁻", "note": "In ωB97M-V, HfClBr is a mixture of spins (⟨S²⟩ is 0.17, against 0.00 for a pure singlet), and no energy is corrected for that. In the reference determinant of B2GP-PLYP-D3(BJ), HfCl is a mixture of spins (⟨S²⟩ is 0.90, against 0.75 for a pure doublet), which makes B2GP-PLYP-D3(BJ) less sure.", "ωB97M-V": 1.26, "PBE0-D3(BJ)": 1.32, "r²SCAN-D4": 1.41, "B2GP-PLYP-D3(BJ)": 1.37, "CCSD(T)": 1.2}, {"member": "e⁻ + HfCl2Br → HfCl2 + Br⁻", "note": "In the reference determinant of CCSD(T), HfCl2 is a mixture of spins (⟨S²⟩ is 0.51, against 0.00 for a pure singlet), which makes CCSD(T) and B2GP-PLYP-D3(BJ) less sure.", "ωB97M-V": 1.04, "PBE0-D3(BJ)": 1.31, "r²SCAN-D4": 1.42, "B2GP-PLYP-D3(BJ)": 1.33, "CCSD(T)": 1.15}, {"member": "e⁻ + HfCl3Br → HfCl3 + Br⁻", "ωB97M-V": 1.22, "PBE0-D3(BJ)": 1.25, "r²SCAN-D4": 1.25, "B2GP-PLYP-D3(BJ)": 1.37, "CCSD(T)": 1.24}], "agreement": {"margin": 0.05, "all methods": {"on_each_member's_sign": {"agree": 4, "disagree": 0}, "on_each_pair's_order": {"agree": 2, "disagree": 1, "too_close_to_tell": 3}}, "PBE0-D3(BJ) against ωB97M-V": {"on_each_member's_sign": {"agree": 4, "disagree": 0}, "on_each_pair's_order": {"agree": 2, "disagree": 1, "too_close_to_tell": 3}, "mean_difference": 0.103, "mean_absolute_difference_as_percent_of_the_mean_size": 9.0, "mean_absolute_difference_in_changes_between_members_as_percent_of_their_mean_size": 83.9}, "r²SCAN-D4 against ωB97M-V": {"on_each_member's_sign": {"agree": 4, "disagree": 0}, "on_each_pair's_order": {"agree": 2, "disagree": 1, "too_close_to_tell": 3}, "mean_difference": 0.155, "mean_absolute_difference_as_percent_of_the_mean_size": 13.6, "mean_absolute_difference_in_changes_between_members_as_percent_of_their_mean_size": 131.0}, "B2GP-PLYP-D3(BJ) against ωB97M-V": {"on_each_member's_sign": {"agree": 4, "disagree": 0}, "on_each_pair's_order": {"agree": 2, "disagree": 0, "too_close_to_tell": 4}, "mean_difference": 0.173, "mean_absolute_difference_as_percent_of_the_mean_size": 15.2, "mean_absolute_difference_in_changes_between_members_as_percent_of_their_mean_size": 63.2}, "CCSD(T) against ωB97M-V": {"on_each_member's_sign": {"agree": 4, "disagree": 0}, "on_each_pair's_order": {"agree": 3, "disagree": 0, "too_close_to_tell": 3}, "mean_difference": 0.04, "mean_absolute_difference_as_percent_of_the_mean_size": 6.2, "mean_absolute_difference_in_changes_between_members_as_percent_of_their_mean_size": 66.7}}}, {"quantity": "the threshold at 0 K of dissociative ionisation, in eV", "methods_and_checks": ["A threshold is the least energy that an electron has to bring for the parts at rest, with no barrier or resonance calculated, and a negative one means that the step gives out energy. Single points in PySCF, in a triple-zeta basis with diffuse functions (quadruple zeta for CCSD(T)), on ωB97X-D3(BJ) structures, with a shared spin–orbit shift and, unless the value is vertical, zero-point energy. A member may never have been made. Each ion has the lowest form that any start reached. Other isomers weren't searched for, and may lie lower. The check that follows covers only the members that are marked as within it. On 16 measured thresholds of dissociative ionisation (of halomethanes, three hydrides and three carbonyls), ωB97M-V is off by a mean of 0.25 eV (2.1%), which passes the limit of 3% that was set beforehand, as do its trends."], "members": [{"member": "e⁻ + HfBr → Hf⁺ + Br + 2 e⁻", "note": "The spin–orbit shift, which is only rough for a transition metal's ions, is 0.28 eV for this value. In the reference determinant of B2GP-PLYP-D3(BJ), HfBr is a mixture of spins (⟨S²⟩ is 0.94, against 0.75 for a pure doublet), which makes B2GP-PLYP-D3(BJ) less sure. Its own record has more doubts.", "ωB97M-V": 10.72, "PBE0-D3(BJ)": 10.91, "r²SCAN-D4": 10.97, "B2GP-PLYP-D3(BJ)": 10.9, "CCSD(T)": 10.81}, {"member": "e⁻ + HfClBr → HfCl⁺ + Br + 2 e⁻", "note": "In ωB97M-V, HfClBr is a mixture of spins (⟨S²⟩ is 0.17, against 0.00 for a pure singlet), and no energy is corrected for that. In ωB97M-V, HfCl⁺ is a mixture of spins (⟨S²⟩ is 0.39, against 0.00 for a pure singlet), and no energy is corrected for that.", "ωB97M-V": 11.47, "PBE0-D3(BJ)": 11.51, "r²SCAN-D4": 11.57, "B2GP-PLYP-D3(BJ)": 11.57, "CCSD(T)": 11.53}, {"member": "e⁻ + HfCl2Br → HfCl2⁺ + Br + 2 e⁻", "ωB97M-V": 11.94, "PBE0-D3(BJ)": 11.97, "r²SCAN-D4": 12.1, "B2GP-PLYP-D3(BJ)": 12.03, "CCSD(T)": 12.02}, {"member": "e⁻ + HfCl3Br → HfCl3⁺ + Br + 2 e⁻", "ωB97M-V": 12.23, "PBE0-D3(BJ)": 12.26, "r²SCAN-D4": 12.35, "B2GP-PLYP-D3(BJ)": 12.36, "CCSD(T)": 12.31}], "agreement": {"margin": 0.05, "all methods": {"on_each_member's_sign": {"agree": 4, "disagree": 0}, "on_each_pair's_order": {"agree": 6, "disagree": 0}}, "PBE0-D3(BJ) against ωB97M-V": {"on_each_member's_sign": {"agree": 4, "disagree": 0}, "on_each_pair's_order": {"agree": 6, "disagree": 0}, "mean_difference": 0.0725, "mean_absolute_difference_as_percent_of_the_mean_size": 0.6, "mean_absolute_difference_in_changes_between_members_as_percent_of_their_mean_size": 9.8}, "r²SCAN-D4 against ωB97M-V": {"on_each_member's_sign": {"agree": 4, "disagree": 0}, "on_each_pair's_order": {"agree": 6, "disagree": 0}, "mean_difference": 0.157, "mean_absolute_difference_as_percent_of_the_mean_size": 1.4, "mean_absolute_difference_in_changes_between_members_as_percent_of_their_mean_size": 9.8}, "B2GP-PLYP-D3(BJ) against ωB97M-V": {"on_each_member's_sign": {"agree": 4, "disagree": 0}, "on_each_pair's_order": {"agree": 6, "disagree": 0}, "mean_difference": 0.125, "mean_absolute_difference_as_percent_of_the_mean_size": 1.1, "mean_absolute_difference_in_changes_between_members_as_percent_of_their_mean_size": 6.0}, "CCSD(T) against ωB97M-V": {"on_each_member's_sign": {"agree": 4, "disagree": 0}, "on_each_pair's_order": {"agree": 6, "disagree": 0}, "mean_difference": 0.0775, "mean_absolute_difference_as_percent_of_the_mean_size": 0.7, "mean_absolute_difference_in_changes_between_members_as_percent_of_their_mean_size": 1.8}}}, {"quantity": "the threshold at 0 K of dissociative attachment, with the electron on what remains, in eV", "methods_and_checks": ["A threshold is the least energy that an electron has to bring for the parts at rest, with no barrier or resonance calculated, and a negative one means that the step gives out energy. Single points in PySCF, in a triple-zeta basis with diffuse functions (quadruple zeta for CCSD(T)), on ωB97X-D3(BJ) structures, with a shared spin–orbit shift and, unless the value is vertical, zero-point energy. A member may never have been made. Each ion has the lowest form that any start reached. Other isomers weren't searched for, and may lie lower. Thresholds of attachment aren't checked against measurements."], "members": [{"member": "e⁻ + HfClBr → HfCl⁻ + Br", "note": "In ωB97M-V, HfClBr is a mixture of spins (⟨S²⟩ is 0.17, against 0.00 for a pure singlet), and no energy is corrected for that.", "ωB97M-V": 4.16, "PBE0-D3(BJ)": 4.08, "r²SCAN-D4": 4.14, "B2GP-PLYP-D3(BJ)": 4.24, "CCSD(T)": 4.08}, {"member": "e⁻ + HfCl2Br → HfCl2⁻ + Br", "ωB97M-V": 3.02, "PBE0-D3(BJ)": 3.29, "r²SCAN-D4": 3.51, "B2GP-PLYP-D3(BJ)": 3.21, "CCSD(T)": 3.06}, {"member": "e⁻ + HfCl3Br → HfCl3⁻ + Br", "ωB97M-V": 3.11, "PBE0-D3(BJ)": 3.31, "r²SCAN-D4": 3.47, "B2GP-PLYP-D3(BJ)": 3.28, "CCSD(T)": 3.06}], "agreement": {"margin": 0.05, "all methods": {"on_each_member's_sign": {"agree": 3, "disagree": 0}, "on_each_pair's_order": {"agree": 2, "disagree": 0, "too_close_to_tell": 1}}, "PBE0-D3(BJ) against ωB97M-V": {"on_each_member's_sign": {"agree": 3, "disagree": 0}, "on_each_pair's_order": {"agree": 2, "disagree": 0, "too_close_to_tell": 1}, "mean_difference": 0.13, "mean_absolute_difference_as_percent_of_the_mean_size": 5.3, "mean_absolute_difference_in_changes_between_members_as_percent_of_their_mean_size": 30.7}, "r²SCAN-D4 against ωB97M-V": {"on_each_member's_sign": {"agree": 3, "disagree": 0}, "on_each_pair's_order": {"agree": 2, "disagree": 0, "too_close_to_tell": 1}, "mean_difference": 0.277, "mean_absolute_difference_as_percent_of_the_mean_size": 8.5, "mean_absolute_difference_in_changes_between_members_as_percent_of_their_mean_size": 44.7}, "B2GP-PLYP-D3(BJ) against ωB97M-V": {"on_each_member's_sign": {"agree": 3, "disagree": 0}, "on_each_pair's_order": {"agree": 3, "disagree": 0}, "mean_difference": 0.147, "mean_absolute_difference_as_percent_of_the_mean_size": 4.3, "mean_absolute_difference_in_changes_between_members_as_percent_of_their_mean_size": 9.6}, "CCSD(T) against ωB97M-V": {"on_each_member's_sign": {"agree": 3, "disagree": 0}, "on_each_pair's_order": {"agree": 2, "disagree": 0, "too_close_to_tell": 1}, "mean_difference": -0.03, "mean_absolute_difference_as_percent_of_the_mean_size": 1.7, "mean_absolute_difference_in_changes_between_members_as_percent_of_their_mean_size": 10.5}}}]}